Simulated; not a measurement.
{"formula": "Mn2ZnN", "space_group": "Cmcm", "property": "magnetic ground state among collinear orders", "method": {"name": "r²SCAN", "program": "dft", "known_error": "On metals of V to Ni other than oxides and halides in our tests, it told rightly whether a magnet has a net moment or is an antiferromagnet in 82 of 96, made strong magnets' net moments 14% too large on average, and gave moments to 13 of 22 that have no magnetic order. Its competing phases and elements may have used any of our builds. Put on one zero, their energies agreed within 0.13 meV per atom in nine of ten, but about one magnetic run in fifty ended in another state."}, "notes": ["The moments are spins alone, and a site's is that within a sphere whose radius is about 0.4 of its atom's shortest bond.", "Plain r²SCAN's moments in the antiferromagnetic metals that we tested were about right where the measured ones are large, but 1 to 2 μB too high where those are about 2 μB or less. Plain r²SCAN also gives moments, small or large, to many metals that have no magnetic order.", "r²SCAN's large moments on Mn made several metals' volumes over 5% too large in our tests."], "caution": "Some of these results are doubtful; see the notes after them.", "values": {"magnetic_order": "antiferromagnetic", "kind_of_order_is_decided_in_this_method": true, "net_moment_μB_per_formula_unit": 0.0, "site_moments_μB": {"Mn": [3.05, -3.05], "Zn": [0.04, -0.04]}, "list_of_orders": [{"order": "spins opposed in 2/3 of the Mn–Mn pairs at 2.84 Å, none at 4.05 Å and none at 4.25 Å", "energy_meV_per_magnetic_atom": -250}, {"order": "spins opposed in 2/3 of the Mn–Mn pairs at 2.84 Å, none at 4.05 Å and all at 4.25 Å", "energy_meV_per_magnetic_atom": -240}, {"order": "the ground state's order (spins opposed in 1/3 of the Mn–Mn pairs at 2.84 Å, all at 4.05 Å and none at 4.25 Å)", "energy_meV_per_magnetic_atom": -232}, {"order": "spins opposed in all of the Mn–Mn pairs at 2.84 Å, all at 4.05 Å and all at 4.25 Å", "energy_meV_per_magnetic_atom": -27}, {"order": "parallel spins", "energy_meV_per_magnetic_atom": 0}]}, "structure": {"cell": {"a": 2.997, "b": 4.801, "c": 13.096}, "sites": [["Mn", "8f", 0, 0.3342, 0.0876], ["Zn", "4c", 0, 0.68, 0.25], ["N", "4a", 0, 0, 0]], "relaxed_in": "r²SCAN", "starting_structure": "a calculated one from the Open Quantum Materials Database"}, "ground_state": {"method": "r²SCAN", "program": "dft", "energy_above_hull_meV_per_atom": 16}, "notes_on_the_results": {"notes": ["By their coarse meshes of k-points, the list's energies can be several meV off.", "The crystal's relaxation began in space group P6_3/mmc with 8 atoms in the primitive cell, and didn't keep that symmetry.", "Spins are opposed in all of the Mn–Mn pairs at 2.79 Å and in all at 2.83 Å. The pairs that N bridges at over 140° are Mn–N–Mn at 3.95 Å (180°) and 4.10 Å (180°), all opposed.", "This is the lowest state found from 23 collinear starts. The list's distances and energies, per Mn, are from rougher runs with fewer k-points, on one structure from earlier in the search, far from the final one. With the two compared states relaxed and with the full k-points, this state lies 248 meV per Mn below parallel spins. The order that is lowest in the list ends 12.2 meV per Mn above this one. The list leaves out further states, from −17.3 up."]}}